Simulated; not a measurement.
{"formula": "Ti4Nb3Sn", "space_group": "P4/mmm", "property": "relaxed structure and formation energy", "method": {"name": "r²SCAN", "program": "dft", "known_error": "On alloys and other crystals with few anions or none in our tests, it missed measured formation enthalpies by 0.05 eV per atom and volumes by 1.5% on average. Its competing phases and elements may have used any of our builds. Put on one zero, their energies agreed within 0.13 meV per atom in nine of ten, but about one magnetic run in fifty ended in another state."}, "notes": ["A learned potential took the relaxation's first steps, and DFT finished it. No distortion of lower symmetry was looked for, except any that an order of spins or orbitals brings, so the crystal may be unstable against one.", "The values with spin–orbit coupling rest on a further run, with no atom moved and the spins started along c. All the others leave it out.", "The hull is built from a list of measured and predicted phases of these elements, in the same method. Most of those were relaxed by a learned potential and then loosely by DFT, which in a few left the potential's cell as it was.", "In our tests the cohesive energies of 22 transition metals missed by 0.4 eV per atom on average, and a compound carries its elements' errors in proportion.", "The states at the Fermi level are averaged over about 0.1 eV.", "A label such as Nb1 counts that element's sites, in the structure's order.", "The formation energy is relative to ω-Ti (lower in r²SCAN than its usual form), bcc Nb and grey Sn.", "Our list of phases has no other structure of this formula, so none was compared.", "r²SCAN puts grey tin, the reference for Sn, about 0.1 eV per atom too far below white tin, the metal (against the real difference in Mehl et al., arXiv:2010.07168). So a metal's formation energy can be about 0.1 eV too high for each Sn atom, as our fit to measured intermetallics also finds, with a wide scatter. That changes its energy above the hull only where elemental Sn is a competing phase.", "r²SCAN can give a metal moments that are too large, or that the real one lacks, and can choose the wrong order."], "structure": {"cell": {"a": 4.646, "c": 6.62}, "sites": [["Ti", "4i", 0, 0.5, 0.2386], ["Nb", "1a", 0, 0, 0], ["Nb", "1b", 0, 0, 0.5], ["Nb", "1c", 0.5, 0.5, 0], ["Sn", "1d", 0.5, 0.5, 0.5]], "relaxed_in": "r²SCAN", "before_relaxation": {"source": "a calculated one from the Alexandria database", "space_group": "P4/mmm", "cell": {"a": 4.625, "c": 6.637}, "sites": [["Ti", "4i", 0, 0.5, 0.2361], ["Nb", "1a", 0, 0, 0], ["Nb", "1b", 0, 0, 0.5], ["Nb", "1c", 0.5, 0.5, 0], ["Sn", "1d", 0.5, 0.5, 0.5]]}}, "values": {"formation_energy_eV_per_atom": -0.13, "energy_above_hull_meV_per_atom": 49, "cohesive_energy_eV_per_atom": 5.29, "band_gap_eV": 0.0, "states_at_fermi_level_per_eV_per_atom": 0.78, "unenhanced_sommerfeld_coefficient_mJ_per_K2_per_mol_of_atoms": 1.84, "density_g_per_cm3": 6.84, "volume_Å3_per_atom": 17.86, "magnetic_order": "antiferromagnetic", "kind_of_order_is_decided_in_this_method": true, "net_moment_μB_per_formula_unit": 0.0, "formation_energy_with_spin_orbit_eV_per_atom": -0.13, "band_gap_with_spin_orbit_eV": 0.0, "states_at_fermi_level_with_spin_orbit_per_eV_per_atom": 0.78, "dimensions_of_bonding": 3, "is_polar": false, "nearest_neighbours_Å": {"Ti–Nb": 2.81, "Ti–Sn": 2.9}, "neighbours": {"Ti": "6 Nb (4 at 2.81 and 2 at 2.90 Å), 2 Sn at 2.90 Å and 6 Ti (1 at 3.16, 4 at 3.28 and 1 at 3.46 Å)", "Nb1": "8 Ti at 2.81 Å and 6 Nb (4 at 3.28 and 2 at 3.31 Å)", "Nb2": "8 Ti at 2.90 Å, 4 Sn at 3.28 Å and 2 Nb at 3.31 Å", "Nb3": "8 Ti at 2.81 Å, 4 Nb at 3.28 Å and 2 Sn at 3.31 Å", "Sn": "8 Ti at 2.90 Å and 6 Nb (4 at 3.28 and 2 at 3.31 Å)"}, "lowest_mixture_of_other_formulas": [{"formula": "Ti2NbSn", "space_group": "Cmcm", "share_of_atoms": 0.5, "formation_energy_eV_per_atom": -0.358, "structure_is_from": "OQMD"}, {"formula": "Nb", "share_of_atoms": 0.25}, {"formula": "Ti", "share_of_atoms": 0.25}], "energy_above_that_mixture_meV_per_atom": 49}, "run_times": {"relaxation_and_ground_state": ["The learned potential PET-MAD, first guess at the structure, which DFT may not use (8 atoms): 20 s on 4 vCPUs (AMD EPYC).", "r²SCAN single point, 16 runs: from 6 s (8 atoms, 216 k-points, light settings) to 39 s (8 atoms, 640 k-points, spin-polarised) on 4 vCPUs (AMD EPYC), summing to 3.8 min.", "r²SCAN relaxation, 2 runs (8 atoms, 256 k-points): 16 s (4 steps) and 19 s (5 steps) on 4 vCPUs (AMD EPYC).", "r²SCAN relaxation (8 atoms, 256 k-points, spin-polarised, 5 steps): 14 s on 16 vCPUs (AMD EPYC).", "r²SCAN single point with band energies (8 atoms, 640 k-points, bands at 157 k-points, spin-polarised): 21 s on 16 vCPUs (AMD EPYC).", "r²SCAN single point with density of states (8 atoms, 245 k-points, 1,960-point k-mesh for the density of states, spin-polarised): 18 s on 16 vCPUs (AMD EPYC).", "r²SCAN+SOC single point with density of states (8 atoms, 245 k-points, 1,960-point k-mesh for the density of states): 46 s on 16 vCPUs (AMD EPYC).", "Together these used 45 vCPU-minutes."]}}